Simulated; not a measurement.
{"formula": "C12H16Br2N2Na2O7S2", "space_group": "C2", "property": "Bader charges", "method": {"name": "r²SCAN+rVV10, with Bader's analysis of the density", "program": "our DFT code", "known_error": "In our tests on over 100 crystals, our DFT code's and VASP's mean charges of an element differed by 0.01 e in the median, and by about 0.3 e at most, in perchlorates, where our DFT code's match a calculation with all the electrons."}, "notes": ["Sites are numbered by element in the order of the structure's list, and are given only where an element's atoms differ by 0.05 e or more.", "A Bader charge is not an oxidation state: in a salt it's usually smaller, and in an alloy it also counts how the atoms share the space.", "Our own script averages the atoms' charges, and gives any maximum of the density on a bond between two like atoms of a non-metal or metalloid to those atoms.", "The remaining notes are on the crystal's structure and ground state.", "The gap in r²SCAN+rVV10 is typically 20 to 30% too narrow, by our tests."], "values": {"mean_charges_e": {"Na": 0.9, "C": -0.06, "O": -1.34, "N": -1.29, "H": 0.27, "S": 3.18, "Br": 0.08}, "charges_of_unlike_sites_e": {"C1": -0.01, "C2": -0.03, "C3": -0.2, "C4": -0.04, "C5": -0.03, "C6": -0.04, "O1": -1.28, "O2": -1.4, "O3": -1.24, "O4": -1.4, "H1": 0.61, "H2": 0.08, "H3": 0.05, "H4": 0.05, "H5": 0.1, "H6": 0.62, "H7": 0.06, "H8": 0.58}, "mean_basin_volumes_Å3": {"Na": 8.6, "C": 11.4, "O": 18.3, "N": 14.6, "H": 4.9, "S": 5.5, "Br": 33.2}}, "structure": {"cell": {"a": 10.14, "b": 6.647, "c": 14.573, "beta": 106.31}, "sites": [["Na", "4c", 0.1326, 0.0007, 0.9574], ["C", "4c", 0.0638, 0.1669, 0.3117], ["C", "4c", 0.0651, 0.073, 0.3969], ["C", "4c", 0.1849, 0.1796, 0.2848], ["C", "4c", 0.1932, 0.5042, 0.5734], ["C", "4c", 0.1926, 0.6, 0.6583], ["C", "4c", 0.1867, -0.0088, 0.4545], ["O", "2a", 0, 0.7383, 0], ["O", "4c", 0.0951, 0.1418, 0.1002], ["O", "4c", 0.1907, 0.334, 0.9203], ["O", "4c", 0.1851, 0.8179, 0.8322], ["N", "4c", 0.0789, 0.4768, 0.1583], ["H", "4c", 0.0337, 0.6457, 0.054], ["H", "4c", 0.0311, 0.227, 0.7344], ["H", "4c", -0.0299, 0.0618, 0.4167], ["H", "4c", 0.0998, 0.4382, 0.5284], ["H", "4c", 0.0994, 0.6127, 0.6806], ["H", "4c", 0.103, 0.4017, 0.8897], ["H", "4c", 0.1889, 0.9157, 0.5208], ["H", "4c", 0.2431, 0.3435, 0.8743], ["S", "4c", 0.1746, 0.2839, 0.1709], ["Br", "4c", 0.1598, 0.6704, 0.2537]], "relaxed_in": "r²SCAN+rVV10", "starting_structure": "a measured one from the Crystallography Open Database"}, "ground_state": {"method": "r²SCAN+rVV10", "program": "our DFT code", "energy_above_hull_meV_per_atom": 292, "magnetic_order": "none"}, "notes_on_the_results": {"notes": ["The remaining notes are on the crystal's structure and ground state.", "Its volume ends 8% smaller than in the measured structure from which it began. The calculation leaves out thermal and zero-point expansion."]}, "run_times": {"this_property": ["Our DFT code, r²SCAN+rVV10 single point with Bader charges (43 atoms, 100 k-points): 36 s on 16 vCPUs (AMD EPYC)."]}}